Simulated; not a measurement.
{"formula": "LuFe2O4", "space_group": "R-3m", "property": "cell", "units": {"volume": "Å³ per atom", "a": "Å", "c": "Å"}, "notes": ["A calculated cell leaves out zero-point and thermal expansion, unless its method names them.", "The starting structure is a calculated one from the Materials Project, with 7 atoms in the primitive cell.", "The ground states with a U are in r²SCAN+U (U = 2.5 eV on Fe) and PBE+U (U = 3.5 eV on Fe).", "Each ground state has the lowest of a few collinear magnetic orders, which needn't be the real crystal's.", "A method without structure_from relaxed the crystal itself. Its time sums all of its runs on this crystal, with any search of magnetic orders. A method with structure_from starts from that ground state, whose runs its time leaves out, and so does one with relaxed_again_from, which then relaxes the crystal by its own method. Runs on elements and free atoms, which many crystals share, are mostly left out too. Machines differ, so like runs' times can differ severalfold. K-points are counted before symmetry."], "notes_on_several_methods": [{"methods": ["LDA", "AM05", "BLYP", "PBE", "PBEsol", "revPBE", "RPBE", "BEEF-vdW", "optB86b-vdW", "optB88-vdW", "PBE+D3", "rev-vdW-DF2", "revPBE+D3", "rVV10", "vdW-DF-cx", "vdW-DF2", "vdW-DF3-opt2", "r²SCAN in VASP 6.6.1", "r²SCAN+rVV10"], "note": "The ground state's runs didn't search the filling of the open d or f shell, so a state of lower energy, perhaps with a gap, may have been missed."}], "caution": "Some of these results are doubtful; see the notes after them.", "calculated": {"the local density approximation": [{"method": "LDA", "program": "our DFT code", "values": {"volume": 11.31, "a": 3.346, "c": 24.491}, "magnetic_order": "antiferromagnetic", "vCPU_hours": 1.6, "longest_run": "Our DFT code, LDA relaxation (28 atoms, 144 k-points, spin-polarised, 2 steps): 29 s on 16 vCPUs (Intel Xeon)"}], "GGAs": [{"method": "AM05", "program": "VASP 6.6.1", "values": {"volume": 11.84, "a": 3.392, "c": 24.947}, "magnetic_order": "antiferromagnetic, undecided"}, {"method": "BLYP", "program": "our DFT code", "values": {"volume": 12.68, "a": 3.452, "c": 25.799}, "magnetic_order": "antiferromagnetic, undecided", "vCPU_hours": 0.79, "longest_run": "Our DFT code, BLYP single point with band energies (14 atoms, 576 k-points, bands at 351 k-points, spin-polarised): 27 s on 16 vCPUs (AMD EPYC)"}, {"method": "PBE", "program": "our DFT code", "values": {"volume": 12.28, "a": 3.429, "c": 25.319}, "magnetic_order": "antiferromagnetic", "vCPU_hours": 0.71, "longest_run": "Our DFT code, PBE relaxation (28 atoms, 60 k-points, spin-polarised, 6 steps): 24 s on 16 vCPUs (Intel Xeon)"}, {"method": "PBEsol", "program": "our DFT code", "values": {"volume": 11.76, "a": 3.386, "c": 24.87}, "magnetic_order": "antiferromagnetic, undecided", "vCPU_hours": 0.99, "longest_run": "Our DFT code, PBEsol single point with band energies (14 atoms, 784 k-points, bands at 362 k-points, spin-polarised): 36 s on 16 vCPUs (Intel Xeon)"}, {"method": "revPBE", "program": "our DFT code", "values": {"volume": 12.56, "a": 3.454, "c": 25.539}, "magnetic_order": "antiferromagnetic, undecided", "vCPU_hours": 0.69, "longest_run": "Our DFT code, revPBE single point with band energies (14 atoms, 576 k-points, bands at 351 k-points, spin-polarised): 22 s on 16 vCPUs (AMD EPYC)"}, {"method": "RPBE", "program": "our DFT code", "values": {"volume": 12.67, "a": 3.463, "c": 25.623}, "magnetic_order": "antiferromagnetic", "vCPU_hours": 0.78, "longest_run": "Our DFT code, RPBE single point (28 atoms, 288 k-points, spin-polarised): 30 s on 16 vCPUs (AMD EPYC)"}], "GGAs with dispersion forces": [{"method": "BEEF-vdW", "program": "VASP 6.6.1", "values": {"volume": 12.53, "a": 3.45, "c": 25.537}, "magnetic_order": "antiferromagnetic, undecided"}, {"method": "optB86b-vdW", "program": "VASP 6.6.1", "values": {"volume": 12.02, "a": 3.408, "c": 25.102}, "magnetic_order": "antiferromagnetic, undecided"}, {"method": "optB88-vdW", "program": "VASP 6.6.1", "values": {"volume": 12.15, "a": 3.415, "c": 25.249}, "magnetic_order": "antiferromagnetic, undecided"}, {"method": "PBE+D3", "program": "our DFT code", "caution": "Some of these results are doubtful; see the notes after them.", "values": {"volume": 12.07, "a": 3.412, "c": 25.14}, "magnetic_order": "antiferromagnetic, undecided", "vCPU_hours": 0.84, "longest_run": "Our DFT code, PBE+D3 single point with band energies (14 atoms, 784 k-points, bands at 362 k-points, spin-polarised): 39 s on 16 vCPUs (Intel Xeon)"}, {"method": "rev-vdW-DF2", "program": "VASP 6.6.1", "values": {"volume": 12.05, "a": 3.409, "c": 25.155}, "magnetic_order": "antiferromagnetic, undecided"}, {"method": "revPBE+D3", "program": "our DFT code", "caution": "Some of these results are doubtful; see the notes after them.", "values": {"volume": 12.15, "a": 3.419, "c": 25.197}, "magnetic_order": "antiferromagnetic, undecided", "vCPU_hours": 1.2, "longest_run": "Our DFT code, revPBE+D3 relaxation (28 atoms, 60 k-points, spin-polarised, 6 steps): 96 s on 16 vCPUs (AMD EPYC)"}, {"method": "rVV10", "program": "VASP 6.6.1", "values": {"volume": 12.4, "a": 3.439, "c": 25.427}, "magnetic_order": "antiferromagnetic"}, {"method": "vdW-DF-cx", "program": "VASP 6.6.1", "values": {"volume": 11.9, "a": 3.398, "c": 24.977}, "magnetic_order": "antiferromagnetic, undecided"}, {"method": "vdW-DF2", "program": "VASP 6.6.1", "values": {"volume": 12.96, "a": 3.474, "c": 26.045}, "magnetic_order": "antiferromagnetic, undecided"}, {"method": "vdW-DF3-opt2", "program": "VASP 6.6.1", "values": {"volume": 12.0, "a": 3.404, "c": 25.11}, "magnetic_order": "antiferromagnetic, undecided"}], "meta-GGAs": [{"method": "LAK", "program": "VASP 6.6.1", "values": {"volume": 12.44, "a": 3.455, "c": 25.27}, "magnetic_order": "antiferromagnetic, undecided"}, {"method": "MS2", "program": "VASP 6.6.1", "values": {"volume": 11.99}, "magnetic_order": "antiferromagnetic, undecided"}, {"method": "r²SCAN", "program": "our DFT code", "values": {"volume": 12.04, "a": 3.419, "c": 24.977}, "magnetic_order": "antiferromagnetic, undecided", "vCPU_hours": 1.9, "longest_run": "Our DFT code, r²SCAN single point with band energies (28 atoms, 392 k-points, bands at 150 k-points, spin-polarised): 68 s on 16 vCPUs (AMD EPYC)"}, {"method": "r²SCAN", "program": "VASP 6.6.1", "values": {"volume": 12.07, "a": 3.427, "c": 24.921}, "magnetic_order": "antiferromagnetic, undecided"}, {"method": "r²SCAN+D3", "program": "our DFT code", "caution": "Some of these results are doubtful; see the notes after them.", "values": {"volume": 11.95, "a": 3.412, "c": 24.901}, "magnetic_order": "antiferromagnetic, undecided", "vCPU_hours": 2.0, "longest_run": "Our DFT code, r²SCAN+D3 single point with band energies (28 atoms, 392 k-points, bands at 60 k-points, spin-polarised): 79 s on 16 vCPUs (AMD EPYC)"}, {"method": "r²SCAN+D4", "program": "our DFT code", "values": {"volume": 11.95, "a": 3.411, "c": 24.92}, "magnetic_order": "antiferromagnetic", "vCPU_hours": 1.7, "longest_run": "Our DFT code, r²SCAN+D4 single point with band energies (28 atoms, 392 k-points, bands at 150 k-points, spin-polarised): 69 s on 16 vCPUs (AMD EPYC)"}, {"method": "r²SCAN+rVV10", "program": "our DFT code", "values": {"volume": 11.92, "a": 3.411, "c": 24.845}, "magnetic_order": "antiferromagnetic, undecided", "vCPU_hours": 1.3, "longest_run": "Our DFT code, r²SCAN+rVV10 single point (28 atoms, 392 k-points, spin-polarised): 49 s on 16 vCPUs (AMD EPYC)"}], "functionals with a Hubbard U": [{"method": "PBE+U", "program": "our DFT code", "values": {"volume": 12.74}, "magnetic_order": "antiferromagnetic", "vCPU_hours": 6.8, "longest_run": "Our DFT code, PBE+U relaxation (28 atoms, 120 k-points, spin-polarised, 16 steps): 4.9 min on 16 vCPUs (AMD EPYC)", "notes_on_the_results": {"notes": ["Its relaxed structure has space group P-1."]}}, {"method": "r²SCAN+U", "program": "our DFT code", "values": {"volume": 12.34}, "magnetic_order": "antiferromagnetic", "vCPU_hours": 10, "longest_run": "Our DFT code, r²SCAN+U relaxation (14 atoms, 240 k-points, spin-polarised, 10 steps): 7.7 min on 16 vCPUs (AMD EPYC)", "notes_on_the_results": {"notes": ["Its relaxed structure has space group P2_1/m, to within 0.1 Å."]}}], "hybrid functionals": [{"method": "B3LYP", "program": "our DFT code", "values": {"volume": 12.45}, "magnetic_order": "antiferromagnetic, undecided", "vCPU_hours": 13, "longest_run": "Our DFT code, B3LYP single point (28 atoms, 32 k-points, spin-polarised): 9.2 min on 32 vCPUs (Intel Xeon)"}, {"method": "HSE06", "program": "our DFT code", "values": {"volume": 12.14}, "magnetic_order": "antiferromagnetic, undecided", "vCPU_hours": 11, "longest_run": "Our DFT code, HSE06 relaxation (7 atoms, 128 k-points, spin-polarised, 6 steps): 10 min on 16 vCPUs (AMD EPYC)"}, {"method": "HSE06+D3", "program": "our DFT code", "caution": "Some of these results are doubtful; see the notes after them.", "values": {"volume": 12.1}, "magnetic_order": "antiferromagnetic, undecided", "vCPU_hours": 209, "longest_run": "Our DFT code, HSE06+D3 relaxation, unfinished (7 atoms, 196 k-points, spin-polarised): 5.0 h on 16 vCPUs (AMD EPYC)", "notes_on_the_results": {"notes": ["Its relaxed structure has space group P2/m."]}}, {"method": "HSEsol", "program": "our DFT code", "values": {"volume": 11.81}, "magnetic_order": "antiferromagnetic, undecided", "vCPU_hours": 44, "longest_run": "Our DFT code, HSEsol relaxation (28 atoms, 32 k-points, spin-polarised, 6 steps): 57 min on 32 vCPUs (Intel Xeon)"}, {"method": "PBE0", "program": "our DFT code", "values": {"volume": 12.13}, "magnetic_order": "antiferromagnetic, undecided", "vCPU_hours": 19, "longest_run": "Our DFT code, PBE0 single point (28 atoms, 32 k-points, spin-polarised): 20 min on 32 vCPUs (Intel Xeon)"}, {"method": "r²SCAN0", "program": "our DFT code", "values": {"volume": 11.99}, "magnetic_order": "antiferromagnetic, undecided", "vCPU_hours": 13, "longest_run": "Our DFT code, r²SCAN0 single point (28 atoms, 32 k-points, spin-polarised): 8.9 min on 32 vCPUs (AMD EPYC)", "notes_on_the_results": {"notes": ["Its relaxed structure has space group C2/m."]}}, {"method": "r²SCANh", "program": "our DFT code", "values": {"volume": 12.03}, "magnetic_order": "antiferromagnetic, undecided", "vCPU_hours": 12, "longest_run": "Our DFT code, r²SCANh relaxation (7 atoms, 128 k-points, spin-polarised, 6 steps): 12 min on 16 vCPUs (AMD EPYC)"}]}, "without_a_value": [{"methods": ["SCAN in VASP"], "why": "Our set-up doesn't run it."}, {"methods": ["revTPSS in VASP"], "why": "Our set-up doesn't run it."}, {"methods": ["OFR2 in VASP"], "why": "Our set-up doesn't run it."}], "notes_on_the_results": {"notes_on_several_methods": [{"methods": ["PBE+D3", "revPBE+D3", "r²SCAN+D3", "HSE06+D3"], "note": "D3's coefficients change steeply with this crystal's size, which may have given it a false cell, energy, modulus or magnetic order."}, {"methods": ["MS2", "B3LYP", "HSE06", "HSEsol", "PBE0", "r²SCANh"], "note": "Its relaxed structure has space group C2/m, to within 0.1 Å."}]}}